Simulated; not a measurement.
{"formula": "AgMgZn2Se4", "space_group": "I-42m", "property": "relaxed structure and formation energy", "method": {"name": "r²SCAN+rVV10", "program": "dft"}, "notes": ["A learned potential took the relaxation's first steps, and DFT finished it. No distortion of lower symmetry was looked for, except any that an order of spins or orbitals brings, so the crystal may be unstable against one.", "The hull is built from a list of measured and predicted phases of these elements, in the same method. Most of those were relaxed by a learned potential and then loosely by DFT, which in a few left the potential's cell as it was.", "In our tests the cohesive energies of 22 transition metals missed by 0.4 eV per atom on average, and a compound carries its elements' errors in proportion.", "The states at the Fermi level are averaged over about 0.1 eV.", "Our list of phases has no other structure of this formula, so none was compared."], "caution": "Some of these results are doubtful; see the notes after them.", "structure": {"cell": {"a": 5.604, "c": 12.25}, "sites": [["Ag", "2a", 0, 0, 0], ["Mg", "2b", 0, 0, 0.5], ["Zn", "4d", 0, 0.5, 0.25], ["Se", "8i", 0.2472, 0.2472, 0.3657]], "relaxed_in": "r²SCAN+rVV10", "before_relaxation": {"source": "a calculated one from the Alexandria database", "space_group": "I-42m", "cell": {"a": 5.719, "c": 12.339}, "sites": [["Ag", "2a", 0, 0, 0], ["Mg", "2b", 0, 0, 0.5], ["Zn", "4d", 0, 0.5, 0.25], ["Se", "8i", 0.2471, 0.2471, 0.3662]]}}, "values": {"formation_energy_eV_per_atom": -0.694, "energy_above_hull_meV_per_atom": 116, "cohesive_energy_eV_per_atom": 3.09, "band_gap_eV": 0.0, "states_at_fermi_level_per_eV_per_atom": 0.61, "unenhanced_sommerfeld_coefficient_mJ_per_K2_per_mol_of_atoms": 1.44, "density_g_per_cm3": 5.0, "volume_Å3_per_atom": 24.04, "magnetic_order": "none", "dimensions_of_bonding": 3, "is_polar": false, "nearest_neighbours_Å": {"Zn–Se": 2.44, "Mg–Se": 2.56, "Ag–Se": 2.59}, "neighbours": {"Ag": "4 Se at 2.59 Å [AgSe₄ tetrahedron, angles 101 to 114°]", "Mg": "4 Se at 2.56 Å [MgSe₄ tetrahedron, angles 100 to 114°]", "Zn": "4 Se at 2.44 Å [ZnSe₄ tetrahedron]", "Se": "2 Zn at 2.44 Å, 1 Mg at 2.56 Å and 1 Ag at 2.59 Å"}, "shortest_distances_of_other_pairs_Å": {"Ag–Mg": 3.96, "Zn–Zn": 3.96}, "lowest_mixture_of_other_formulas": [{"formula": "ZnSe", "space_group": "F-43m", "share_of_atoms": 0.5, "formation_energy_eV_per_atom": -0.828, "structure_is_from": "the Materials Project"}, {"formula": "Ag2Se", "space_group": "P2_12_12_1", "share_of_atoms": 0.188, "formation_energy_eV_per_atom": -0.125, "structure_is_from": "the Materials Project"}, {"formula": "MgSe2", "space_group": "Pa-3", "share_of_atoms": 0.188, "formation_energy_eV_per_atom": -1.004, "structure_is_from": "the Materials Project"}, {"formula": "MgSe", "space_group": "Fm-3m", "share_of_atoms": 0.125, "formation_energy_eV_per_atom": -1.473, "structure_is_from": "the Materials Project"}], "energy_above_that_mixture_meV_per_atom": 116}, "notes_on_the_results": {"notes": ["In a separate calculation of its elastic constants at 0 K, a strain lowered the structure's energy, so it came out mechanically unstable. These values are for it undistorted.", "Through its 4 Se, Ag shares corners with 4 Mg and 8 Zn. Through its 4 Se, Mg shares corners with 4 Ag and 8 Zn. Through its 4 Se, Zn shares corners with 4 Ag, 4 Mg and 4 Zn (Zn–Se–Zn 109°).", "The formation energy is relative to fcc Ag, hcp Mg, hcp Zn and trigonal Se.", "No lower state came from starting with parallel or opposed spins. The first, coarse run had moments, which died in the relaxation."], "on_the_method": {"known_error": "On compounds with a large volume per atom in our tests, it missed measured formation enthalpies by 0.06 eV per atom and volumes by 1.7% on average. Its competing phases and elements may have used any of our builds. Put on one zero, their energies agreed within 0.13 meV per atom in nine of ten, but about one magnetic run in fifty ended in another state."}}, "run_times": {"relaxation_and_ground_state": ["The learned potential PET-MAD, first guess at the structure, which DFT may not use (8 atoms): 14 s on 4 vCPUs (AMD EPYC).", "r²SCAN+rVV10 single point, 7 runs (8 atoms): from 18 s (256 k-points, light settings) to 48 s (512 k-points) on 4 vCPUs (Intel Xeon), summing to 3.4 min.", "r²SCAN+rVV10 single point, 2 runs (16 atoms, spin-polarised, light settings): 23 s (128 k-points) and 30 s (100 k-points) on 16 vCPUs (Intel Xeon).", "r²SCAN+rVV10 relaxation, 2 runs (8 atoms, 200 k-points, spin-polarised, 5 steps): 21 to 62 s each on 16 vCPUs (Intel Xeon).", "r²SCAN+rVV10 single point with band energies (8 atoms, 245 k-points, bands at 114 k-points): 20 s on 16 vCPUs (Intel Xeon).", "Together these used 56 vCPU-minutes."]}}